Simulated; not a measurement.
{"formula": "BaSi2", "space_group": "Pnma", "property": "point defect", "of": {"defect": "Si vacancy", "site": ["Si", "4c", 0.4141, 0.25, 0.5897]}, "method": {"name": "DD-RSH-CAM supercell at one k-point, with the atoms held where r²SCAN left them after a search in PBEsol, and corrected for its size", "program": "VASP 6.6.1, with our DFT code for the band gap and the permittivities, and pydefect 0.10.1 for the correction", "known_error": "This sort of defect wasn't checked systematically, but donors' levels deeper than 0.1 eV were 0.4 eV from measured ones on average, and anion vacancies' 0.2 eV."}, "notes": ["Each charge's spin was chosen at a k-point that splits degenerate levels, and in PBEsol unless another came close there, so a higher one may be the true one."], "caution": "Some of these results are doubtful; see the notes after them.", "values": {"host_band_gap_eV": 1.29, "stable_charges": null, "transition_levels": [{"charges": "+2/+1", "above_valence_band_eV": 0.31, "below_conduction_band_eV": 0.98}, {"charges": "+1/0", "above_valence_band_eV": 0.58, "below_conduction_band_eV": 0.71}, {"charges": "0/-1", "above_valence_band_eV": null, "below_conduction_band_eV": null}]}, "structure": {"cell": {"a": 9.019, "b": 6.762, "c": 11.604}, "sites": [["Ba", "4c", 0.0142, 0.25, 0.1922], ["Ba", "4c", 0.3418, 0.25, 0.9047], ["Si", "4c", 0.1981, 0.25, 0.4668], ["Si", "4c", 0.4141, 0.25, 0.5897], ["Si", "8d", 0.1948, 0.0733, 0.6446]], "relaxed_in": "r²SCAN", "starting_structure": "a measured one from the Crystallography Open Database"}, "ground_state": {"method": "r²SCAN", "program": "our DFT code", "energy_above_hull_meV_per_atom": 0, "magnetic_order": "none"}, "notes_on_the_results": {"notes": ["Charges from +2 to −2 were calculated, in a supercell of 48 atoms whose images lie 11.3 Å apart. There, at one mean-value k-point, away from Γ, VASP relaxed 14 defect structures with PBEsol, and then, with r²SCAN, the best at each charge that the defect held. A relaxation stops, often at its first step in the second functional, once it is predicted to gain under 4 meV more in the first or 8 meV in the second, and that gain is counted. One that runs out of steps may have up to 50 meV left. The size correction (after Kumagai and Oba) uses a static permittivity of 16.7 to 17.9 by axis. Of three sites it is on the one that is lowest at a charge of 0, by 0.09 and 0.14 eV in PBEsol. Its other charges were started only there, and on another site its levels may differ.", "VASP then ran DD-RSH-CAM on five of the defect's structures and on the perfect cell, with the atoms held. Those are the states that were stable in r²SCAN or might become so, and the hybrid hasn't tested any other charge. The valence-band top is the perfect cell's highest level, moved by r²SCAN's step from its k-point to the true top, and the gap of 1.3 eV is DD-RSH-CAM's by our DFT code. DD-RSH-CAM's share of exact exchange falls from 100% at short range to 10% at long range, which is the inverse of the crystal's electronic permittivity, and is half way between at 0.4 Å.", "A carrier is widely spread in the hybrid. In so small a cell its exchange with itself and the size correction then make its level too deep, so that isn't settled.", "As the Fermi level rises through the gap, the defect's charge seems to go from +2 to +1, then 0, then −1. (+2/+1) lies 0.31 eV above the valence-band top and 0.98 eV below the conduction-band bottom. (+1/0) lies 0.58 eV above the valence-band top and 0.71 eV below the conduction-band bottom. (0/−1) isn't settled, and came out 1.15 eV above the valence-band top and 0.14 eV below the conduction-band bottom.", "Counting from the valence-band top, the study from r²SCAN's energies, in HSE06's gap of 1.3 eV, has (+2/+1) at 0.26 eV; (+1/0) at 0.56 eV. That puts (+2/+1) 1.02 eV and (+1/0) 0.73 eV below HSE06's conduction-band bottom.", "At a charge of 0, with two unpaired electrons and 63% of the atoms' spin on three Si and one Ba, its 3 nearest Si (at first 2.40 Å away) move by up to 0.1 Å outwards and 0.2 Å inwards. At a charge of −1, with one unpaired electron and 51% of the atoms' spin on two Si, its 3 nearest Si (at first 2.40 Å away) move by up to 0.2 Å outwards and 0.2 Å inwards. At a charge of +1, with one unpaired electron and 54% of the atoms' spin on two Si, its 3 nearest Si (at first 2.40 Å away) move by up to 0.2 Å outwards and 0.3 Å inwards. At a charge of +2, its 3 nearest Si (at first 2.40 Å away) move by up to 0.2 Å outwards and 0.2 Å inwards.", "At a charge of −1 a carrier has a wide orbital, which in so small a cell gains up to 0.16 eV too much by exchange with itself, so it may be bound that much less.", "The remaining notes are on the crystal's structure and ground state.", "The crystal's relaxation moved far from the starting structure.", "At its size, the gap in r²SCAN is typically 20 to 40% too narrow, by our tests, and can be under half the real one."]}, "run_times": {"this_property": ["Our DFT code, r²SCAN DFPT permittivity and Born charges with their ground state (24 atoms, 36 k-points, further k-points of its own for the field's response): 77 s on 16 vCPUs (AMD EPYC).", "Our DFT code, RPA@r²SCAN dielectric matrix at one q-point with its ground state (24 atoms, 2 k-points, 2,952 empty bands, 100 eV screening cutoff): 4.4 min on 16 vCPUs (AMD EPYC).", "Our DFT code, DD-RSH-CAM single point (24 atoms, 18 k-points): 1.7 min on 32 vCPUs (AMD EPYC).", "Our DFT code, DD-RSH-CAM's screened stand-in single point with band energies (24 atoms, 18 k-points, bands at 2 k-points): 3.2 min on 32 vCPUs (AMD EPYC).", "Our DFT code, r²SCAN single point (24 atoms, 18 k-points): 18 s on 4 vCPUs (AMD EPYC).", "Our DFT code, HSE06 single point with band energies (24 atoms, 18 k-points, bands at 2 k-points): 2.4 min on 32 vCPUs (AMD EPYC).", "Our DFT code, r²SCAN single point with band energies (24 atoms, 32 k-points, bands at 4 k-points): 31 s on 4 vCPUs (AMD EPYC).", "Our DFT code, r²SCAN DFPT Γ-point phonons, permittivity and Born charges with their ground state (24 atoms, 36 k-points, further k-points of its own for the field's response): 2.4 min on 16 vCPUs (AMD EPYC).", "pydefect, finite-size charge corrections, 17 runs: 2 to 4 s each on 4 vCPUs, summing to 38 s.", "Its runs, timed or not, include those on the perfect crystal, and the semilocal search for the defect's structures."]}}